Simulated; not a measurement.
{"formula": "SrMg2In9", "space_group": "P4/mmm", "property": "relaxed structure and formation energy", "method": {"name": "r²SCAN", "program": "dft", "known_error": "On alloys and other crystals with few anions or none in our tests, it missed measured formation enthalpies by 0.05 eV per atom and volumes by 1.5% on average. Its competing phases and elements may have used any of our builds. Put on one zero, their energies agreed within 0.13 meV per atom in nine of ten, but about one magnetic run in fifty ended in another state."}, "notes": ["A learned potential took the relaxation's first steps, and DFT finished it. No distortion of lower symmetry was looked for, except any that an order of spins or orbitals brings, so the crystal may be unstable against one.", "The hull is built from a list of measured and predicted phases of these elements, in the same method. Most of those were relaxed by a learned potential and then loosely by DFT, which in a few left the potential's cell as it was.", "The states at the Fermi level are averaged over about 0.1 eV.", "A label such as In1 counts that element's sites, in the structure's order.", "The formation energy is relative to fcc Sr (ferromagnetic in r²SCAN, unlike the real metal; the moments lower that metal by about 8 meV per Sr atom), hcp Mg and tetragonal In.", "Our list of phases has no other structure of this formula, so none was compared."], "values": {"formation_energy_eV_per_atom": -0.172, "energy_above_hull_meV_per_atom": 53, "cohesive_energy_eV_per_atom": 2.41, "band_gap_eV": 0.0, "states_at_fermi_level_per_eV_per_atom": 0.44, "unenhanced_sommerfeld_coefficient_mJ_per_K2_per_mol_of_atoms": 1.04, "density_g_per_cm3": 6.33, "volume_Å3_per_atom": 25.55, "magnetic_order": "none", "dimensions_of_bonding": 3, "is_polar": false, "nearest_neighbours_Å": {"In–In": 3.2, "Mg–In": 3.2, "Sr–In": 3.32}, "neighbours": {"Sr": "12 In (4 at 3.32 and 8 at 3.45 Å) [cuboctahedron]", "Mg": "12 In (4 at 3.20, 4 at 3.26 and 4 at 3.32 Å) [cuboctahedron]", "In1": "4 Sr at 3.32 Å and 8 In at 3.45 Å [cuboctahedron]", "In2": "4 Mg at 3.26 Å and 8 In (4 at 3.26 and 4 at 3.32 Å) [cuboctahedron]", "In3": "8 In (4 at 3.20 and 4 at 3.26 Å) and 4 Mg at 3.32 Å [cuboctahedron]", "In4": "8 In (2 at 3.20, 4 at 3.32 and 2 at 3.45 Å), 2 Mg at 3.20 Å and 2 Sr at 3.45 Å [cuboctahedron]"}, "lowest_mixture_of_other_formulas": [{"formula": "Mg2In5", "space_group": "P4/mbm", "share_of_atoms": 0.583, "formation_energy_eV_per_atom": -0.096, "structure_is_by_analogy": true}, {"formula": "SrIn4", "space_group": "I4/mmm", "share_of_atoms": 0.417, "formation_energy_eV_per_atom": -0.407, "structure_is_from": "the Materials Project"}], "energy_above_that_mixture_meV_per_atom": 53}, "structure": {"cell": {"a": 4.69, "c": 13.938}, "sites": [["Sr", "1a", 0, 0, 0], ["Mg", "2g", 0, 0, 0.3376], ["In", "1c", 0.5, 0.5, 0], ["In", "2e", 0, 0.5, 0.5], ["In", "2h", 0.5, 0.5, 0.3375], ["In", "4i", 0, 0.5, 0.1812]], "relaxed_in": "r²SCAN", "before_relaxation": {"source": "a calculated one from the Alexandria database", "space_group": "P4/mmm", "cell": {"a": 4.717, "c": 14.128}, "sites": [["Sr", "1a", 0, 0, 0], ["Mg", "2g", 0, 0, 0.3355], ["In", "1c", 0.5, 0.5, 0], ["In", "2e", 0, 0.5, 0.5], ["In", "2h", 0.5, 0.5, 0.3357], ["In", "4i", 0, 0.5, 0.1785]]}}, "notes_on_the_results": {"notes": ["The relaxed crystal is itself among the listed phases, one from Alexandria.", "No moments survive from a start with parallel spins."]}, "run_times": {"relaxation_and_ground_state": ["The learned potential PET-MAD, first guess at the structure, which DFT may not use (12 atoms): 11 s on 4 vCPUs (AMD EPYC).", "r²SCAN single point, 4 runs (12 atoms): from 6 s (128 k-points, light settings) to 30 s (128 k-points, spin-polarised, light settings) on 4 vCPUs, summing to 61 s.", "r²SCAN relaxation, 2 runs (12 atoms, 4 steps): 9 s (128 k-points) and 15 s (288 k-points) on 16 vCPUs (AMD EPYC).", "r²SCAN single point with band energies (12 atoms, 144 k-points, bands at 102 k-points): 14 s on 16 vCPUs (AMD EPYC).", "Together these used 15 vCPU-minutes."]}}